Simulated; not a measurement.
{"formula": "Ni3Cu3Al2", "space_group": "Pmmm", "property": "orbital make-up of the electronic states", "method": {"name": "r²SCAN, with Löwdin's projections of the states", "program": "our DFT code", "known_error": "In our tests on 61 crystals, our DFT code and VASP agreed within 0.05 eV on a centre and 1 point on a share nine times in ten, but another choice of orbitals often changes a share by 10 to 60% of itself, and typically moves a centre by 0.1 eV, or by 0.3 for an early metal's d and 0.7 for a metal's p."}, "notes": ["Our DFT code projects the states on free atoms' orbitals, made orthogonal by Löwdin's method, and our own script averages over energy, so counts and shares are approximate.", "A shell's centre is the mean energy of the middle 80% of its filled states, over all its element's atoms, and its marks are the means around their 10% and 90% points. Its count includes its share of the bonds, so a formally empty shell has one too.", "Energies are from the Fermi level, and states are counted down to −12 eV, or −17 for Al 3p. A shell may have gaps between its marks, so its centre is a mean and needn't be a level. Weight in a distant band can pull a mark far out, and the centre too.", "Densities of states are of both spins, and are converged to about 5%, except beside narrow peaks and in dips. Those at the Fermi level are averaged over about 0.1 eV, so beside a steep edge they take in its tail.", "The rest of the states lies in shells that aren't named, such as most elements' outer s, or in no orbital, as between the atoms. Most metals' empty p shells aren't projected on, so their neighbours' counts and shares take in part of that weight."], "structure": {"cell": {"a": 3.6, "b": 3.673, "c": 6.9}, "sites": [["Ni", "1a", 0, 0, 0], ["Ni", "1c", 0, 0, 0.5], ["Ni", "1f", 0.5, 0.5, 0], ["Cu", "1h", 0.5, 0.5, 0.5], ["Cu", "2r", 0, 0.5, 0.2478], ["Al", "2s", 0.5, 0, 0.2426]], "relaxed_in": "r²SCAN", "starting_structure": "a calculated one from the Alexandria database"}, "values": {"filled_shells": {"Ni 3d": {"electrons_per_atom": 8.9, "centre_eV": -2.04, "lower_mark_eV": -4.1, "upper_mark_eV": -1.0}, "Cu 3d": {"electrons_per_atom": 9.7, "centre_eV": -3.6, "lower_mark_eV": -4.9, "upper_mark_eV": -2.0}, "Al 3p": {"electrons_per_atom": 2.5, "centre_eV": -4.52, "lower_mark_eV": -7.8, "upper_mark_eV": -1.3}}, "states_at_the_fermi_level_per_eV_per_atom": 0.3, "mean_states_per_eV_per_atom_in_ranges_from_the_fermi_level": {"−1.5 to 0 eV": 0.97, "−0.3 to 0 eV": 0.28, "0 to 0.3 eV": 0.37, "0 to 1.5 eV": 0.35}, "shares_at_the_fermi_level_percent": {"Ni 3d": 43, "Al 3p": 27, "Cu 3d": 15, "the rest": 15}, "states_at_the_fermi_level_per_eV_per_atom_of_its_element": {"Ni 3d": 0.34, "Cu 3d": 0.12, "Al 3p": 0.32}}, "ground_state": {"method": "r²SCAN", "program": "our DFT code", "energy_above_hull_meV_per_atom": 24, "magnetic_order": "none"}, "notes_on_the_results": {"notes": ["Within 1.5 eV of the Fermi level the density of states, per eV and atom and averaged over about 0.1 eV, is highest (2.24) at the lower end of that range. Within 1.5 eV of the Fermi level it is lowest (0.26) at the upper end of that range."]}, "run_times": {"this_property": ["Our DFT code, r²SCAN single point with density of states (8 atoms, 500 k-points, 3,240-point k-mesh for the density of states): 22 s on 16 vCPUs (AMD EPYC)."]}}